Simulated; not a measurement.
{"formula": "BaAuSn2", "space_group": "C2/c", "property": "orbital make-up of the electronic states", "method": {"name": "r²SCAN, with Löwdin's projections of the states", "program": "our DFT code", "known_error": "In our tests on 61 crystals, our DFT code and VASP agreed within 0.05 eV on a centre and 1 point on a share nine times in ten, but another choice of orbitals often changes a share by 10 to 60% of itself, and typically moves a centre by 0.1 eV, or by 0.3 for an early metal's d and 0.7 for a metal's p."}, "notes": ["Our DFT code projects the states on free atoms' orbitals, made orthogonal by Löwdin's method, and our own script averages over energy, so counts and shares are approximate.", "A shell's centre is the mean energy of the middle 80% of its filled states, over all its element's atoms, and its marks are the means around their 10% and 90% points. Its count includes its share of the bonds, so a formally empty shell has one too.", "Energies are from the Fermi level, and states are counted down to −12 eV, or −17 for Ba 5p, Sn 5s and Sn 5p. A shell may have gaps between its marks, so its centre is a mean and needn't be a level. Weight in a distant band can pull a mark far out, and the centre too.", "Densities of states are of both spins, and are converged to about 5%, except beside narrow peaks and in dips. Those at the Fermi level are averaged over about 0.1 eV, so beside a steep edge they take in its tail.", "The rest of the states lies in shells that aren't named, such as most elements' outer s, or in no orbital, as between the atoms. Most metals' empty p shells aren't projected on, so their neighbours' counts and shares take in part of that weight.", "The empty d shell of Ba is projected on for the shares, and not for the counts.", "The d shell of Ba is wide enough to take in part of the neighbours' states, so its weight at the Fermi level can be too high.", "These states are calculated without spin–orbit coupling, which would split Au 5d, Ba 5p and Sn 5p."], "values": {"filled_shells": {"Ba 5p": {"electrons_per_atom": 6.0, "centre_eV": -13.85, "lower_mark_eV": -14.0, "upper_mark_eV": -13.5}, "Au 5d": {"electrons_per_atom": 9.7, "centre_eV": -4.75, "lower_mark_eV": -5.6, "upper_mark_eV": -3.8}, "Sn 5s": {"electrons_per_atom": 1.6, "centre_eV": -7.19, "lower_mark_eV": -9.3, "upper_mark_eV": -2.4}, "Sn 5p": {"electrons_per_atom": 3.1, "centre_eV": -2.51, "lower_mark_eV": -6.6, "upper_mark_eV": -0.5}}, "states_at_the_fermi_level_per_eV_per_atom": 0.36, "mean_states_per_eV_per_atom_in_ranges_from_the_fermi_level": {"−1.5 to 0 eV": 0.53, "−0.3 to 0 eV": 0.35, "0 to 0.3 eV": 0.41, "0 to 1.5 eV": 0.35}, "shares_at_the_fermi_level_percent": {"Sn 5p": 57, "Ba 5d": 22, "Au 5d": 7, "Sn 5s": 5, "the rest": 9}, "states_at_the_fermi_level_per_eV_per_atom_of_its_element": {"Ba 5d": 0.32, "Au 5d": 0.1, "Sn 5s": 0.036, "Sn 5p": 0.4}}, "structure": {"cell": {"a": 6.712, "b": 11.867, "c": 6.494, "beta": 114.47}, "sites": [["Ba", "4e", 0, 0.1159, 0.25], ["Au", "4e", 0, 0.7868, 0.25], ["Sn", "8f", 0.0923, 0.3851, 0.0748]], "relaxed_in": "r²SCAN", "starting_structure": "a calculated one from the Alexandria database"}, "ground_state": {"method": "r²SCAN", "program": "our DFT code", "energy_above_hull_meV_per_atom": 49, "magnetic_order": "none"}, "notes_on_the_results": {"notes": ["Within 1.5 eV of the Fermi level the density of states, per eV and atom and averaged over about 0.1 eV, is highest (0.72) at −0.65 eV. It stays above half of that from −2.23 to −0.23 eV, which reaches beyond those 1.5 eV. Within 1.5 eV of the Fermi level it is lowest (0.14) at +0.70 eV.", "The remaining notes are on the crystal's structure and ground state.", "The crystal lies 49 meV per atom above another structure of this formula, one built by analogy with a form of BaCuSn₂, in space group Cmcm."]}, "run_times": {"this_property": ["Our DFT code, r²SCAN single point with density of states, 2 runs (8 atoms, 294 k-points, 1,584-point k-mesh for the density of states): 32 to 51 s each on 16 vCPUs.", "Of these, the runs added for the analysis of the shells (methods run: r²SCAN) used 14 vCPU-minutes.", "Of these, the runs added for the analysis of the Fermi level (methods run: r²SCAN) used 8.5 vCPU-minutes.", "A calculation may also rest on runs that weren't added for it."]}}